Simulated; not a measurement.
{"material": "amorphous SiO₂/largely crystalline HfO₂ with an oxide layer of Tl, at 10.9×10¹⁴ cations/cm²", "family": "thinner and thicker dipole layers between amorphous silica and largely crystalline hafnia", "design": {"dopant": "Tl", "codopant": null, "share": 50, "cations": 12}, "added_cations_1e14_per_cm2": {"Tl": 10.88}, "method": "Learned potentials made this structure. NEP89 quenched the two films, and PET-MAD relaxed them, and then, with every mass set to 25 u, melted the middle of the stack at 5000 K, held it at 3200 K for 4.5 ps, cooled it to 1400 K in 9 ps and then to 100 K, and relaxed it. r²SCAN at 500 eV (PAW, Γ point, dipole correction) then relaxed it for up to 12 steps, towards 0.12 eV/Å. Atoms tagged 0 stayed where the potentials put them, and those tagged 2 moved as one body. The undoped stacks' and crystalline oxides' values were calculated beforehand in the DFT code, with the same PAW files. A threshold shift is the vacuum step of a blank, which is the same stack with a layer of HfO₂, less this stack's. The blank's layer has as many cations as this one. What HSE06 adds to the blank is taken from a blank with eight. No cell was tested for whether bonds still join the silica to the hafnia.", "check_against_measurements": "At this dose the method failed its check. With La, Al and Y, mean shifts from the blank were 0.37 V off, where predicting no shift gives 0.29, though the three came out in the measured order. From the stack with no layer, which wasn't the check's zero, they were 0.20 V off. The measured values were interpolated or scaled from other doses, and the other elements and quantities are unchecked at this one. No measured shift was compared for Tl.", "limits": "There is no silicon channel, gate metal or fixed charge, and the layer was put at the interface by hand. The potentials have no explicit long-range electrostatics. PET-MAD's energies favour large dipoles more than r²SCAN's do, so it probably exaggerates differences between layers. The slab's free faces can set its gap. The melt's height is fixed by an assumed volume for each oxide, which the added thickness mostly repeats.", "note": "This is one small glass. Its step scatters from glass to glass by 0.6 to 1.2 V, depending on the layer, so only the mean of many is a prediction. A state's shares are as the DFT code divides it among the atoms, and another division would give other shares.", "zero_of_the_shifts": "The blank only adds HfO₂ to HfO₂, which should shift nothing, yet its vacuum step lies 0.41 ± 0.05 V from that of the stack with no layer, for an unknown cause. So the zero of these shifts is unsure by about that much, and those from the blank were mostly more negative than the measured ones.", "threshold_shift_of_all_cells_V": {"mean": -1.462, "standard_error": 0.076, "cells": 119, "mean_from_the_stack_with_no_layer": -1.042}, "r2SCAN": {"vacuum_step_hafnia_less_silica_eV": 1.271, "slab_gap_eV": 2.567, "highest_filled_state_shares": {"Si": 0.0, "O": 0.64, "Hf": 0.05, "Tl": 0.31}, "lowest_empty_state_shares": {"Si": 0.07, "O": 0.41, "Hf": 0.0, "Tl": 0.52}, "threshold_shift_V": -1.913, "largest_force_left_eV_per_angstrom": 0.084, "dopants": {"Tl": {"effective_coordination_number": 2.68, "oxygen_bond_angstrom": 2.525, "share_of_its_oxygens_on_Si": 0.24, "share_of_its_oxygens_on_Hf": 0.76}}, "Si_O_Si_bridges": 45, "oxygens_on_one_Si": 6, "O_O_bonds": 0}, "structure_from_the_learned_potentials": {"cell_angstrom": [10.5, 10.5, 31.0], "elements": "Si Si O O Si O Si O Si Si O O O O O O Si O O Si O O Si O O O O O Si O O O O Si O O Si Si O O Si O Si Si O O Si Si O O O O O O Si O O O O O O O Si O O Si O Si Si O O Si O O O O O O Hf O Hf O O O Hf O O O O O O O Hf O O Hf O O O Hf O Hf Hf Hf Hf O Hf O Hf Hf O Hf O O O O O Hf O O Hf Hf O O Hf Hf O O O O O O O O O Hf Hf O O O Hf O Hf Hf Tl Tl O O Tl Tl Tl O Tl O Tl Tl O Tl Tl Tl Tl O", "tags": "010100001110000111011110010011111110011000011100010101100011100111101110222111122111211111221222111121221221211221212112212121111211122211211112111111111111111111", "positions_angstrom": [[4.026, 0.804, 6.225], [7.996, 3.464, 11.313], [7.85, 9.579, 5.378], [4.774, 3.908, 12.304], [6.425, 9.243, 6.136], [7.815, 1.216, 8.592], [9.622, 6.257, 6.054], [5.628, 2.714, 8.872], [3.926, 6.882, 12.926], [1.253, 0.573, 11.2], [3.011, 6.5, 11.627], [0.784, 2.546, 5.534], [5.471, 4.987, 5.585], [0.204, 5.222, 5.353], [9.85, 6.064, 7.672], [5.155, 7.6, 9.181], [7.064, 2.343, 9.478], [1.685, 10.283, 9.813], [6.724, 6.075, 7.646], [6.319, 6.493, 9.194], [10.375, 4.241, 9.657], [1.352, 4.574, 11.707], [0.306, 3.541, 11.039], [9.876, 7.841, 5.707], [8.093, 5.905, 5.544], [3.786, 8.511, 12.882], [2.8, 4.302, 5.473], [1.184, 4.244, 7.546], [5.742, 5.03, 11.787], [7.966, 3.689, 9.672], [1.587, 6.105, 9.439], [2.825, 2.154, 8.949], [7.829, 7.047, 14.265], [4.018, 3.306, 8.957], [5.815, 5.277, 10.159], [3.598, 0.368, 7.758], [8.024, 10.09, 8.502], [2.392, 5.363, 10.713], [3.554, 6.262, 14.349], [4.524, 2.376, 6.068], [1.084, 0.961, 5.837], [5.212, 10.276, 5.752], [9.383, 9.387, 5.948], [8.211, 8.182, 10.872], [1.032, 2.117, 10.883], [2.506, 0.273, 12.158], [1.238, 4.073, 5.934], [2.177, 0.593, 8.547], [4.113, 4.438, 7.726], [6.422, 9.384, 14.449], [6.049, 7.687, 5.738], [3.394, 4.282, 10.091], [2.629, 0.649, 5.356], [8.212, 9.547, 9.981], [7.527, 8.491, 13.707], [6.734, 9.429, 7.738], [9.28, 9.691, 7.554], [1.032, 0.646, 7.424], [7.134, 2.039, 11.128], [10.386, 0.003, 11.807], [1.17, 8.842, 13.306], [10.432, 10.447, 5.255], [4.257, 4.004, 6.168], [7.176, 8.519, 12.07], [5.44, 6.473, 12.51], [10.2, 9.12, 12.652], [9.693, 7.997, 11.555], [0.467, 5.274, 8.566], [2.645, 9.592, 13.296], [7.73, 6.997, 9.905], [9.02, 9.305, 13.735], [6.55, 6.152, 6.051], [5.403, 9.845, 24.933], [7.869, 8.426, 23.59], [2.853, 9.969, 25.046], [9.308, 4.687, 16.556], [1.085, 9.422, 18.602], [0.156, 1.106, 23.09], [0.538, 3.868, 17.462], [10.376, 9.996, 25.089], [9.705, 1.422, 24.736], [5.346, 5.094, 22.891], [0.187, 8.263, 23.091], [5.725, 1.282, 15.802], [9.472, 4.759, 24.603], [2.218, 8.247, 16.111], [4.782, 8.242, 16.81], [9.65, 6.104, 20.111], [10.446, 5.176, 22.86], [2.293, 7.034, 18.422], [2.964, 6.626, 24.974], [7.893, 4.574, 23.419], [6.132, 4.896, 20.887], [0.468, 3.085, 24.883], [8.338, 6.452, 25.064], [6.624, 10.03, 23.363], [1.048, 2.103, 17.064], [7.177, 8.31, 19.144], [6.796, 5.387, 19.07], [8.61, 5.709, 18.135], [5.433, 1.37, 23.127], [3.604, 8.314, 21.156], [4.108, 8.308, 24.484], [1.798, 3.081, 23.357], [4.866, 10.062, 15.662], [2.621, 8.335, 23.07], [1.509, 10.032, 23.44], [4.462, 3.978, 20.288], [4.16, 1.122, 24.737], [2.865, 9.085, 17.862], [7.194, 6.744, 17.033], [9.53, 8.101, 24.641], [0.278, 6.512, 24.945], [5.088, 8.507, 22.662], [2.698, 4.873, 23.129], [7.788, 3.646, 21.014], [5.686, 1.812, 25.745], [3.182, 5.414, 19.581], [9.815, 8.851, 20.481], [8.555, 3.032, 25.445], [6.834, 6.4, 23.546], [9.76, 4.27, 20.963], [7.944, 0.942, 24.015], [7.116, 10.058, 21.431], [4.227, 5.009, 24.638], [2.976, 6.46, 16.331], [1.669, 5.024, 16.227], [4.242, 8.888, 19.357], [2.122, 6.807, 20.992], [3.384, 3.086, 24.807], [1.649, 4.353, 19.041], [0.857, 3.203, 21.541], [4.269, 5.674, 17.772], [5.456, 6.838, 24.92], [2.638, 1.217, 23.215], [1.591, 6.536, 23.376], [0.499, 7.607, 19.429], [3.64, 0.235, 17.159], [5.916, 4.365, 25.425], [9.496, 3.802, 18.95], [7.977, 8.4, 20.891], [3.232, 10.392, 14.528], [5.677, 7.18, 18.38], [6.745, 2.879, 24.505], [3.937, 2.593, 17.324], [4.21, 1.325, 20.818], [4.804, 6.622, 20.326], [7.234, 6.627, 21.6], [10.182, 6.083, 14.625], [5.098, 9.646, 10.62], [3.404, 7.453, 7.652], [9.482, 3.311, 11.93], [3.358, 3.183, 13.964], [7.298, 4.613, 12.18], [8.36, 8.964, 16.972], [0.591, 0.175, 15.944], [2.293, 9.888, 21.308], [7.674, 2.003, 19.178], [7.633, 1.713, 14.649], [0.354, 0.722, 20.16], [6.577, 5.275, 15.188], [9.904, 7.224, 17.812]]}, "structure_after_r2SCAN": {"cell_angstrom": [10.5, 10.5, 31.0], "elements": "Si Si O O Si O Si O Si Si O O O O O O Si O O Si O O Si O O O O O Si O O O O Si O O Si Si O O Si O Si Si O O Si Si O O O O O O Si O O O O O O O Si O O Si O Si Si O O Si O O O O O O Hf O Hf O O O Hf O O O O O O O Hf O O Hf O O O Hf O Hf Hf Hf Hf O Hf O Hf Hf O Hf O O O O O Hf O O Hf Hf O O Hf Hf O O O O O O O O O Hf Hf O O O Hf O Hf Hf Tl Tl O O Tl Tl Tl O Tl O Tl Tl O Tl Tl Tl Tl O", "tags": "010100001110000111011110010011111110011000011100010101100011100111101110222111122111211111221222111121221221211221212112212121111211122211211112111111111111111111", "positions_angstrom": [[4.026, 0.804, 6.225], [7.938, 3.437, 11.353], [7.85, 9.579, 5.378], [4.713, 3.952, 12.343], [6.425, 9.243, 6.136], [7.815, 1.216, 8.592], [9.622, 6.257, 6.054], [5.628, 2.714, 8.872], [3.89, 6.916, 12.984], [1.181, 0.54, 11.149], [2.921, 6.387, 11.77], [0.784, 2.546, 5.534], [5.471, 4.987, 5.585], [0.204, 5.222, 5.353], [9.85, 6.064, 7.672], [5.19, 7.619, 9.218], [7.054, 2.327, 9.495], [1.684, 10.239, 9.783], [6.724, 6.075, 7.646], [6.338, 6.494, 9.223], [10.319, 4.254, 9.63], [1.332, 4.418, 11.684], [0.232, 3.479, 10.978], [9.876, 7.841, 5.707], [8.093, 5.905, 5.544], [3.711, 8.533, 12.747], [2.8, 4.302, 5.473], [1.184, 4.244, 7.546], [5.712, 5.055, 11.831], [7.934, 3.678, 9.708], [1.58, 6.063, 9.488], [2.83, 2.157, 8.944], [7.738, 7.125, 14.324], [4.023, 3.309, 8.966], [5.82, 5.287, 10.19], [3.598, 0.368, 7.758], [8.024, 10.09, 8.502], [2.367, 5.289, 10.776], [3.593, 6.453, 14.484], [4.524, 2.376, 6.068], [1.084, 0.961, 5.837], [5.212, 10.276, 5.752], [9.383, 9.387, 5.948], [8.203, 8.198, 10.922], [0.873, 2.035, 10.684], [2.432, 0.331, 12.128], [1.238, 4.073, 5.934], [2.177, 0.593, 8.547], [4.113, 4.438, 7.726], [6.359, 9.482, 14.487], [6.049, 7.687, 5.738], [3.415, 4.288, 10.094], [2.629, 0.649, 5.356], [8.212, 9.536, 9.978], [7.474, 8.575, 13.775], [6.734, 9.429, 7.738], [9.28, 9.691, 7.554], [1.032, 0.646, 7.424], [7.082, 2.013, 11.134], [10.334, -0.026, 11.787], [1.165, 8.901, 13.333], [10.432, 10.447, 5.255], [4.257, 4.004, 6.168], [7.161, 8.573, 12.108], [5.389, 6.506, 12.514], [10.173, 9.136, 12.712], [9.669, 7.996, 11.622], [0.467, 5.274, 8.566], [2.641, 9.65, 13.265], [7.738, 7.004, 9.946], [8.986, 9.361, 13.778], [6.55, 6.152, 6.051], [5.272, 10.29, 25.217], [7.738, 8.871, 23.875], [2.723, 10.413, 25.33], [9.316, 4.972, 16.844], [1.033, 9.734, 18.808], [0.022, 1.571, 23.371], [0.548, 4.116, 17.737], [10.246, 10.441, 25.373], [9.574, 1.867, 25.02], [5.235, 5.53, 23.158], [0.044, 8.689, 23.367], [5.78, 1.337, 16.059], [9.341, 5.204, 24.888], [2.215, 8.432, 16.234], [4.784, 8.584, 17.091], [9.63, 6.473, 20.4], [10.341, 5.578, 23.145], [2.249, 7.333, 18.588], [2.834, 7.071, 25.258], [7.762, 5.019, 23.704], [6.101, 5.302, 21.189], [0.338, 3.53, 25.167], [8.207, 6.896, 25.348], [6.494, 10.475, 23.647], [0.91, 2.317, 17.343], [7.081, 8.743, 19.383], [6.816, 5.782, 19.372], [8.645, 5.982, 18.446], [5.302, 1.814, 23.412], [3.474, 8.778, 21.409], [3.977, 8.753, 24.769], [1.667, 3.526, 23.641], [4.84, 10.198, 15.774], [2.49, 8.78, 23.354], [1.379, 10.476, 23.724], [4.458, 4.412, 20.559], [4.029, 1.567, 25.021], [2.78, 9.37, 18.029], [7.242, 7.032, 17.255], [9.399, 8.546, 24.925], [0.147, 6.956, 25.229], [4.964, 8.97, 22.928], [2.568, 5.318, 23.414], [7.71, 4.006, 21.326], [5.555, 2.257, 26.029], [3.17, 5.808, 19.794], [9.696, 9.222, 20.68], [8.425, 3.476, 25.729], [6.703, 6.845, 23.831], [9.687, 4.642, 21.276], [7.813, 1.386, 24.3], [7.051, 10.516, 21.697], [4.097, 5.454, 24.923], [2.979, 6.672, 16.509], [1.682, 5.231, 16.415], [3.975, 9.497, 19.656], [2.03, 7.247, 21.178], [3.253, 3.531, 25.092], [1.832, 4.549, 19.187], [0.809, 3.624, 21.786], [4.285, 5.99, 17.973], [5.326, 7.283, 25.205], [2.507, 1.662, 23.5], [1.46, 6.98, 23.66], [0.456, 7.982, 19.717], [3.357, 0.454, 17.014], [5.785, 4.809, 25.709], [9.578, 4.185, 19.272], [7.864, 8.825, 21.15], [3.366, 10.449, 14.414], [5.734, 7.459, 18.572], [6.614, 3.324, 24.79], [3.954, 2.731, 17.651], [3.934, 1.812, 21.151], [4.742, 7.087, 20.496], [7.144, 7.066, 21.88], [10.238, 6.622, 15.184], [5.149, 9.707, 10.792], [3.389, 7.456, 7.806], [9.44, 3.256, 11.913], [3.502, 3.323, 14.19], [7.253, 4.589, 12.22], [8.444, 9.304, 17.252], [0.865, 0.637, 15.841], [2.093, 10.319, 21.617], [7.485, 1.997, 19.894], [7.716, 1.83, 15.018], [0.3, 1.09, 20.368], [6.725, 5.421, 15.502], [9.889, 7.52, 18.072]]}, "run_times": ["melt and quench of 2 cells with the learned potential PET-MAD, 64 runs (162 atoms): 2,665 to 5,609 s each on 4 vCPUs (AMD EPYC, Intel Xeon).", "r²SCAN relaxation, 119 runs (162 atoms): 107 to 829 s each on 16 vCPUs (AMD EPYC, Intel Xeon).", "HSE06 single point, 4 runs (162 atoms): 426 to 900 s each on 16 vCPUs (AMD EPYC, Intel Xeon)."]}